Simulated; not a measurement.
{"material": "Pd₅In₃ on InP(001)", "family": "metallic compounds on III–V and II–VI semiconductors", "design": {"semiconductor": "InP", "face": "(001)", "contact": "Pd5In3"}, "name": "Pd₅In₃ on InP(001)", "semiconductor": "InP", "semiconductor_face": "(001)", "contact": "Pd5In3", "contact_structure": "relaxed from COD 1539292", "contact_space_group": "Pbam", "spin": "none, so any magnetic order is left out", "terminating_element": null, "segregated_element": null, "method": "Periodic cells of alternating semiconductor and contact, each with two interfaces and its own orientation of the contact, which takes the strain. The learned potential PET-MAD chose each cell's endings and arrangement. Our DFT code then relaxed all but the semiconductor's middle in r²SCAN (PAW, 480 eV). A barrier joins r²SCAN's Fermi level to the bulk's HSE06 band edges through the electrostatic potential in that middle, with spin–orbit coupling in the valence edge. It and the interface energy are means of the cell's two interfaces. The interface energy is against the bulk semiconductor and the strained contact, whose strain energy is the learned potential's, at the chemical potentials given, which are in the middle of any range that is left free, and against the pure element for any added atoms. That with no reservoir has each cell at the potentials that favour it least, of those that the two crystals allow. A relaxation has settled once its forces are under 0.12 eV/Å and the next step promises under 0.03 eV, or once they are under 0.35 eV/Å and two steps have gained under 0.03 eV.", "check_against_measurements": {"summary": "This method failed its comparison with measurements on such contacts. Against 47 published barriers of cleanly laid contacts on III–V crystals, nearly all pure metals and two on an antimony-covered face, it was 0.30 eV off (root mean square), and 0.19 eV too low on average. The difference between two contacts on one crystal was 0.22 eV off, which is worse than the 0.17 eV of predicting none, though the difference between two semiconductors under one metal did beat that. These compounds, the ordered alloys and interface energies are unchecked. So these values are this method's, and aren't known to be a real contact's.", "properties": {}}, "notes": ["every interface is clean and at 0 K; the search lets the outer 3 to 4 Å of each crystal mix, which for a reactive metal can take up most or all of the contact, as that may be only 11 Å thick", "the search is short and can miss the lowest arrangement, and the barriers have no image lowering or band bending", "the k-mesh is shifted to leave out the zone's centre, so states at a band's very edge aren't sampled; a negative barrier means that the Fermi level lies in the band, and its size is rough", "VASP supplied the band edges' small steps from the k-mesh to the true extrema, and the spin–orbit shift"], "electron_barrier_eV": 0.4, "hole_barrier_eV": 0.93, "hse06_band_gap_eV": 1.34, "interface_energy_J_per_m2": 0.75, "interface_energy_with_no_reservoir_J_per_m2": 1.03, "values_are": "means over the cells", "cells_without_a_result": 0, "barrier_standard_error_eV": 0.1, "barrier_standard_error_is": "from the 0.14 eV by which such a contact's cells usually scatter", "chemical_potentials_against_the_elements_eV": {"In": -0.38, "P": -0.38, "Pd": -0.71}, "cells": [{"contact_face": "(110)", "contact_strains_percent": [0.2, -1.7], "area_angstrom2": 104.6, "formula": "In80P54Pd61", "electron_barrier_eV": 0.33, "hole_barrier_eV": 1.01, "interface_energy_J_per_m2": 0.72, "rough_electron_barriers_at_the_semiconductors_upper_and_lower_faces_from_the_field_in_its_middle_eV": [0.27, 0.39], "k_mesh": [4, 2, 1], "largest_force_eV_per_angstrom": 0.066, "relaxation_settled": true, "thickest_mixed_layer_angstrom": 1.4, "contact_atoms": 93, "contact_atoms_over_3.6_angstrom_from_the_semiconductors": 56, "structure_from_the_learned_potential": {"lattice_angstrom": [[8.349, 0.0, 0.0], [0.0, 12.523, 0.0], [4.156, 3.178, 39.81]], "species": ["Pd", "Pd", "Pd", "Pd", "In", "In", "Pd", "Pd", "Pd", "Pd", "In", "In", "Pd", "Pd", "P", "P", "In", "In", "Pd", "Pd", "Pd", "P", "P", "Pd", "Pd", "Pd", "Pd", "P", "P", "In", "In", "In", "In", "In", "In", "P", "P", "P", "P", "P", "P", "In", "In", "In", "In", "In", "In", "P", "P", "P", "P", "P", "P", "In", "In", "In", "In", "In", "In", "P", "P", "P", "P", "P", "P", "In", "In", "In", "In", "In", "In", "P", "P", "P", "P", "P", "P", "In", "In", "In", "In", "In", "In", "P", "P", "P", "P", "P", "P", "In", "In", "In", "In", "In", "In", "P", "P", "P", "P", "P", "P", "In", "In", "In", "In", "In", "In", "P", "P", "P", "P", "P", "P", "In", "In", "In", "In", "In", "In", "P", "P", "P", "P", "P", "P", "Pd", "Pd", "Pd", "Pd", "In", "In", "Pd", "Pd", "Pd", "Pd", "In", "In", "Pd", "Pd", "Pd", "Pd", "In", "In", "Pd", "Pd", "Pd", "Pd", "Pd", "Pd", "In", "In", "Pd", "Pd", "In", "In", "In", "In", "Pd", "Pd", "In", "In", "Pd", "Pd", "Pd", "Pd", "Pd", "Pd", "In", "In", "Pd", "Pd", "Pd", "Pd", "In", "In", "Pd", "Pd", "Pd", "Pd", "Pd", "Pd", "In", "In", "Pd", "Pd", "In", "In", "In", "In", "Pd", "Pd", "In", "In", "Pd", "Pd"], "cartesian_positions_angstrom": [[0.046, 8.766, -15.909], [2.102, 4.151, -15.808], [6.271, 4.151, -15.803], [4.158, 8.714, -15.798], [6.269, 10.266, -15.104], [2.109, 10.306, -15.091], [0.013, 6.086, -14.989], [4.196, 12.221, -14.911], [0.006, 12.2, -14.912], [4.174, 6.056, -14.855], [2.081, 1.693, -14.634], [6.285, 1.678, -14.62], [0.001, 3.484, -13.787], [4.174, 3.42, -13.777], [0.117, 8.176, -13.646], [4.147, 8.022, -13.515], [6.171, 5.15, -13.213], [2.164, 5.162, -13.211], [2.107, 11.958, -13.01], [6.275, 11.868, -12.986], [6.305, 8.508, -12.77], [0.003, 0.144, -12.532], [4.204, 0.125, -12.527], [2.12, 8.262, -12.406], [4.136, 10.198, -12.364], [0.075, 10.248, -12.345], [8.305, 6.34, -12.215], [8.35, 2.215, -11.84], [4.19, 2.188, -11.814], [6.276, 10.315, -10.589], [2.107, 10.397, -10.534], [2.085, 2.11, -10.31], [6.278, 2.084, -10.293], [1.642, 6.335, -10.212], [6.726, 6.264, -10.169], [6.266, 12.416, -8.959], [2.094, 12.469, -8.93], [6.254, 8.378, -8.848], [2.098, 4.214, -8.841], [2.09, 8.419, -8.831], [6.244, 4.169, -8.804], [4.189, 12.497, -7.452], [4.16, 4.178, -7.338], [4.175, 8.358, -7.362], [-0.006, 12.498, -7.459], [0.008, 4.151, -7.337], [-0.006, 8.395, -7.345], [4.175, 2.052, -5.924], [4.175, 6.27, -5.892], [4.176, 10.45, -5.906], [0.002, 2.041, -5.919], [0.001, 6.27, -5.909], [-0.0, 10.471, -5.893], [6.262, 10.436, -4.428], [6.262, 2.087, -4.428], [6.262, 6.262, -4.428], [2.087, 10.436, -4.428], [2.087, 2.087, -4.428], [2.087, 6.262, -4.428], [6.262, 0.0, -2.952], [6.262, 4.174, -2.952], [6.262, 8.349, -2.952], [2.087, 0.0, -2.952], [2.087, 4.174, -2.952], [2.087, 8.349, -2.952], [0.0, 8.349, -1.476], [0.0, 12.524, -1.476], [0.0, 4.174, -1.476], [4.174, 8.349, -1.476], [4.174, 12.524, -1.476], [4.174, 4.174, -1.476], [0.0, 10.436, 0.0], [0.0, 2.087, 0.0], [0.0, 6.262, 0.0], [4.174, 10.436, 0.0], [4.174, 2.087, 0.0], [4.174, 6.262, 0.0], [2.087, 6.262, 1.476], [2.087, 10.436, 1.476], [2.087, 2.087, 1.476], [6.262, 6.262, 1.476], [6.262, 10.436, 1.476], [6.262, 2.087, 1.476], [2.087, 8.349, 2.952], [2.087, 0.0, 2.952], [2.087, 4.174, 2.952], [6.262, 8.349, 2.952], [6.262, 0.0, 2.952], [6.262, 4.174, 2.952], [4.174, 4.174, 4.428], [4.174, 8.349, 4.428], [4.174, 12.524, 4.428], [0.0, 4.174, 4.428], [0.0, 8.349, 4.428], [0.0, 0.0, 4.428], [4.174, 6.255, 5.925], [4.175, 10.447, 5.924], [4.175, 2.082, 5.886], [0.0, 6.254, 5.927], [0.001, 10.447, 5.923], [0.0, 2.083, 5.888], [6.26, 2.081, 7.337], [6.259, 6.259, 7.407], [6.262, 10.454, 7.402], [2.088, 2.081, 7.337], [2.088, 6.259, 7.407], [2.086, 10.454, 7.402], [6.263, 8.36, 8.863], [2.09, 8.36, 8.863], [2.092, 4.116, 8.853], [6.253, 4.116, 8.853], [6.262, 0.057, 8.88], [2.085, 0.057, 8.88], [8.346, 4.003, 10.32], [0.002, 8.354, 10.339], [4.176, 8.36, 10.343], [4.172, 4.001, 10.349], [4.172, 0.017, 10.346], [8.347, 0.04, 10.353], [8.348, 6.186, 11.716], [4.173, 6.196, 11.722], [8.346, 10.425, 11.92], [4.171, 10.43, 11.934], [8.34, 2.426, 12.426], [4.166, 2.484, 12.512], [6.258, 10.513, 12.841], [2.08, 10.513, 12.842], [4.168, 0.225, 13.004], [8.343, 0.189, 13.014], [2.074, 5.193, 13.094], [6.261, 5.193, 13.094], [2.048, 2.453, 13.537], [6.282, 2.451, 13.538], [8.34, 6.791, 13.989], [4.166, 6.778, 13.994], [2.085, 8.461, 14.526], [6.25, 8.461, 14.526], [4.166, 4.023, 14.65], [8.344, 10.366, 14.694], [4.17, 10.379, 14.693], [8.341, 4.062, 14.717], [2.081, 12.314, 14.875], [6.255, 12.313, 14.875], [8.342, 1.384, 15.632], [4.167, 1.378, 15.636], [6.251, 5.96, 15.764], [2.08, 5.96, 15.765], [8.341, 8.017, 16.417], [4.167, 8.014, 16.418], [2.085, 3.146, 16.32], [6.249, 3.145, 16.321], [2.082, 10.013, 16.805], [6.254, 10.014, 16.805], [8.343, 11.639, 17.234], [4.167, 11.64, 17.239], [8.34, 5.361, 17.304], [4.166, 5.356, 17.302], [2.079, 0.752, 17.702], [6.256, 0.75, 17.702], [2.079, 7.611, 18.206], [6.254, 7.612, 18.207], [8.342, 2.76, 18.155], [4.167, 2.756, 18.16], [8.342, 9.392, 18.866], [4.166, 9.389, 18.867], [2.079, 4.79, 18.902], [6.254, 4.79, 18.903], [2.081, 11.046, 19.612], [6.256, 11.043, 19.608], [8.346, 0.385, 19.798], [4.166, 0.385, 19.799], [8.342, 6.659, 19.848], [4.168, 6.664, 19.847], [2.077, 2.268, 20.002], [6.258, 2.268, 20.0], [2.076, 8.53, 20.777], [6.26, 8.531, 20.78], [8.341, 3.937, 20.802], [4.166, 3.952, 20.792], [8.346, 10.543, 21.463], [4.166, 10.531, 21.455], [2.077, 5.695, 21.503], [6.256, 5.699, 21.503], [2.086, 0.024, 21.91], [6.259, 0.03, 21.885], [8.344, 1.656, 22.337], [4.169, 1.693, 22.314], [8.344, 7.922, 22.384], [4.165, 7.921, 22.374], [2.074, 3.307, 22.876], [6.262, 3.312, 22.868], [2.066, 10.154, 23.293], [6.268, 10.147, 23.276], [8.344, 5.326, 23.352], [4.163, 5.327, 23.35]]}, "structure_relaxed_in_r2scan": {"lattice_angstrom": [[8.349, 0.0, 0.0], [0.0, 12.523, 0.0], [4.158, 3.198, 39.782]], "species": ["Pd", "Pd", "Pd", "Pd", "In", "In", "Pd", "Pd", "Pd", "Pd", "In", "In", "Pd", "Pd", "P", "P", "In", "In", "Pd", "Pd", "Pd", "P", "P", "Pd", "Pd", "Pd", "Pd", "P", "P", "In", "In", "In", "In", "In", "In", "P", "P", "P", "P", "P", "P", "In", "In", "In", "In", "In", "In", "P", "P", "P", "P", "P", "P", "In", "In", "In", "In", "In", "In", "P", "P", "P", "P", "P", "P", "In", "In", "In", "In", "In", "In", "P", "P", "P", "P", "P", "P", "In", "In", "In", "In", "In", "In", "P", "P", "P", "P", "P", "P", "In", "In", "In", "In", "In", "In", "P", "P", "P", "P", "P", "P", "In", "In", "In", "In", "In", "In", "P", "P", "P", "P", "P", "P", "In", "In", "In", "In", "In", "In", "P", "P", "P", "P", "P", "P", "Pd", "Pd", "Pd", "Pd", "In", "In", "Pd", "Pd", "Pd", "Pd", "In", "In", "Pd", "Pd", "Pd", "Pd", "In", "In", "Pd", "Pd", "Pd", "Pd", "Pd", "Pd", "In", "In", "Pd", "Pd", "In", "In", "In", "In", "Pd", "Pd", "In", "In", "Pd", "Pd", "Pd", "Pd", "Pd", "Pd", "In", "In", "Pd", "Pd", "Pd", "Pd", "In", "In", "Pd", "Pd", "Pd", "Pd", "Pd", "Pd", "In", "In", "Pd", "Pd", "In", "In", "In", "In", "Pd", "Pd", "In", "In", "Pd", "Pd"], "cartesian_positions_angstrom": [[0.027, 8.749, -15.884], [2.099, 4.134, -15.845], [6.263, 4.133, -15.841], [4.175, 8.696, -15.765], [6.265, 10.263, -15.12], [2.113, 10.26, -15.086], [0.011, 6.048, -14.995], [4.192, 12.247, -14.933], [0.009, 12.214, -14.936], [4.174, 6.016, -14.869], [2.085, 1.688, -14.643], [6.276, 1.673, -14.629], [-0.001, 3.446, -13.819], [4.175, 3.416, -13.778], [0.087, 8.196, -13.621], [4.168, 7.957, -13.488], [6.19, 5.172, -13.249], [2.145, 5.182, -13.251], [2.105, 11.949, -13.046], [6.273, 11.869, -13.018], [6.296, 8.539, -12.786], [0.004, 0.136, -12.529], [4.2, 0.111, -12.519], [2.118, 8.288, -12.452], [4.144, 10.212, -12.367], [0.064, 10.262, -12.353], [8.311, 6.358, -12.206], [8.35, 2.206, -11.839], [4.19, 2.179, -11.804], [6.291, 10.339, -10.582], [2.089, 10.402, -10.533], [2.087, 2.126, -10.287], [6.278, 2.096, -10.272], [1.721, 6.363, -10.263], [6.669, 6.282, -10.207], [6.266, 12.417, -8.953], [2.096, 12.467, -8.931], [6.243, 8.392, -8.842], [2.116, 4.236, -8.843], [2.095, 8.429, -8.813], [6.229, 4.182, -8.8], [4.188, 12.496, -7.447], [4.16, 4.173, -7.325], [4.176, 8.355, -7.356], [-0.003, 12.502, -7.456], [0.01, 4.167, -7.361], [-0.013, 8.394, -7.355], [4.174, 2.047, -5.913], [4.174, 6.27, -5.882], [4.176, 10.45, -5.898], [0.002, 2.057, -5.924], [0.0, 6.274, -5.903], [-0.002, 10.471, -5.891], [6.262, 10.436, -4.428], [6.262, 2.087, -4.428], [6.262, 6.262, -4.428], [2.087, 10.436, -4.428], [2.087, 2.087, -4.428], [2.087, 6.262, -4.428], [6.262, 0.0, -2.952], [6.262, 4.174, -2.952], [6.262, 8.349, -2.952], [2.087, 0.0, -2.952], [2.087, 4.174, -2.952], [2.087, 8.349, -2.952], [0.0, 8.349, -1.476], [0.0, 12.524, -1.476], [0.0, 4.174, -1.476], [4.174, 8.349, -1.476], [4.174, 12.524, -1.476], [4.174, 4.174, -1.476], [0.0, 10.436, 0.0], [0.0, 2.087, 0.0], [0.0, 6.262, 0.0], [4.174, 10.436, 0.0], [4.174, 2.087, 0.0], [4.174, 6.262, 0.0], [2.087, 6.262, 1.476], [2.087, 10.436, 1.476], [2.087, 2.087, 1.476], [6.262, 6.262, 1.476], [6.262, 10.436, 1.476], [6.262, 2.087, 1.476], [2.087, 8.349, 2.952], [2.087, 0.0, 2.952], [2.087, 4.174, 2.952], [6.262, 8.349, 2.952], [6.262, 0.0, 2.952], [6.262, 4.174, 2.952], [4.174, 4.174, 4.428], [4.174, 8.349, 4.428], [4.174, 12.524, 4.428], [0.0, 4.174, 4.428], [0.0, 8.349, 4.428], [0.0, 0.0, 4.428], [4.173, 6.256, 5.924], [4.174, 10.446, 5.925], [4.173, 2.085, 5.883], [-0.001, 6.254, 5.931], [-0.001, 10.446, 5.924], [-0.002, 2.085, 5.888], [6.256, 2.071, 7.346], [6.255, 6.256, 7.422], [6.262, 10.464, 7.418], [2.089, 2.071, 7.346], [2.09, 6.256, 7.422], [2.085, 10.464, 7.418], [6.259, 8.365, 8.876], [2.088, 8.365, 8.876], [2.099, 4.107, 8.864], [6.242, 4.107, 8.864], [6.26, 0.058, 8.902], [2.084, 0.058, 8.902], [8.345, 4.024, 10.311], [-0.001, 8.34, 10.359], [4.174, 8.345, 10.364], [4.17, 3.998, 10.375], [4.172, 0.016, 10.375], [8.346, 0.098, 10.393], [8.344, 6.171, 11.715], [4.17, 6.184, 11.726], [8.342, 10.443, 11.823], [4.168, 10.424, 11.888], [8.342, 2.308, 12.247], [4.168, 2.466, 12.498], [6.267, 10.577, 12.833], [2.069, 10.577, 12.835], [4.169, 0.227, 13.036], [8.342, 0.147, 13.093], [2.068, 5.199, 13.074], [6.268, 5.198, 13.074], [2.001, 2.425, 13.506], [6.334, 2.424, 13.507], [8.341, 6.785, 14.018], [4.167, 6.768, 14.023], [2.084, 8.475, 14.503], [6.25, 8.476, 14.502], [4.166, 3.977, 14.585], [8.342, 10.368, 14.748], [4.168, 10.389, 14.722], [8.342, 4.073, 14.762], [2.083, 12.311, 14.907], [6.252, 12.309, 14.909], [8.34, 1.382, 15.68], [4.167, 1.368, 15.677], [6.245, 5.945, 15.774], [2.088, 5.944, 15.775], [8.341, 8.029, 16.419], [4.168, 8.032, 16.418], [2.093, 3.147, 16.289], [6.241, 3.148, 16.289], [2.081, 10.016, 16.814], [6.253, 10.016, 16.816], [8.342, 11.643, 17.239], [4.166, 11.638, 17.239], [8.34, 5.371, 17.297], [4.167, 5.361, 17.294], [2.08, 0.765, 17.701], [6.253, 0.764, 17.701], [2.081, 7.606, 18.184], [6.253, 7.607, 18.187], [8.342, 2.783, 18.152], [4.168, 2.777, 18.159], [8.342, 9.384, 18.864], [4.167, 9.385, 18.869], [2.078, 4.797, 18.902], [6.254, 4.798, 18.906], [2.08, 11.044, 19.598], [6.255, 11.044, 19.593], [8.346, 0.403, 19.783], [4.164, 0.393, 19.786], [8.341, 6.653, 19.836], [4.166, 6.658, 19.837], [2.078, 2.27, 19.993], [6.257, 2.269, 19.991], [2.075, 8.523, 20.763], [6.258, 8.526, 20.767], [8.342, 3.924, 20.796], [4.164, 3.942, 20.783], [8.344, 10.553, 21.447], [4.165, 10.532, 21.447], [2.076, 5.704, 21.492], [6.254, 5.71, 21.493], [2.086, 0.031, 21.877], [6.255, 0.033, 21.857], [8.34, 1.638, 22.346], [4.174, 1.679, 22.315], [8.342, 7.948, 22.362], [4.164, 7.942, 22.358], [2.074, 3.295, 22.824], [6.262, 3.302, 22.817], [2.063, 10.151, 23.281], [6.272, 10.151, 23.27], [8.341, 5.336, 23.305], [4.161, 5.333, 23.304]]}}, {"contact_face": "(010)", "contact_strains_percent": [4.3, 4.3], "area_angstrom2": 104.6, "formula": "In106P48Pd82", "electron_barrier_eV": 0.48, "hole_barrier_eV": 0.86, "interface_energy_J_per_m2": 0.78, "k_mesh": [4, 2, 1], "largest_force_eV_per_angstrom": 0.039, "relaxation_settled": true, "thickest_mixed_layer_angstrom": 0.0, "contact_atoms": 134, "contact_atoms_over_3.6_angstrom_from_the_semiconductors": 108, "structure_from_the_learned_potential": {"lattice_angstrom": [[4.174, 4.174, 0.0], [-12.523, 12.523, 0.0], [-1.127, 3.436, 48.193]], "species": ["Pd", "Pd", "Pd", "Pd", "Pd", "Pd", "Pd", "Pd", "In", "In", "In", "In", "Pd", "Pd", "In", "In", "In", "In", "Pd", "Pd", "Pd", "Pd", "Pd", "In", "In", "In", "In", "In", "In", "P", "P", "P", "P", "P", "P", "In", "In", "In", "In", "In", "In", "P", "P", "P", "P", "P", "P", "In", "In", "In", "In", "In", "In", "P", "P", "P", "P", "P", "P", "In", "In", "In", "In", "In", "In", "P", "P", "P", "P", "P", "P", "In", "In", "In", "In", "In", "In", "P", "P", "P", "P", "P", "P", "In", "In", "In", "In", "In", "In", "P", "P", "P", "P", "P", "P", "In", "In", "In", "In", "In", "In", "P", "P", "P", "P", "P", "P", "In", "In", "In", "In", "In", "In", "P", "P", "P", "P", "P", "P", "In", "In", "In", "In", "In", "In", "Pd", "Pd", "In", "Pd", "Pd", "In", "In", "In", "Pd", "Pd", "Pd", "In", "In", "In", "In", "Pd", "Pd", "Pd", "Pd", "Pd", "Pd", "Pd", "Pd", "In", "In", "In", "In", "Pd", "Pd", "Pd", "Pd", "In", "In", "In", "In", "Pd", "Pd", "Pd", "Pd", "Pd", "Pd", "Pd", "Pd", "In", "In", "In", "In", "Pd", "Pd", "Pd", "Pd", "Pd", "Pd", "Pd", "Pd", "In", "In", "In", "In", "Pd", "Pd", "Pd", "Pd", "Pd", "Pd", "Pd", "Pd", "In", "In", "In", "In", "Pd", "Pd", "Pd", "Pd", "In", "In", "In", "In", "Pd", "Pd", "Pd", "Pd", "Pd", "Pd", "Pd", "Pd", "In", "In", "In", "In", "Pd", "Pd", "Pd", "Pd", "In", "In", "In", "In", "Pd", "Pd", "Pd", "Pd", "Pd", "Pd", "Pd", "Pd", "In", "In", "In", "In"], "cartesian_positions_angstrom": [[-5.272, 13.368, -17.694], [-7.286, 11.406, -17.687], [-2.26, 10.275, -17.596], [-4.195, 8.099, -17.591], [-10.231, 14.64, -17.489], [-12.354, 12.496, -17.468], [-0.653, 4.959, -17.338], [1.144, 7.118, -17.372], [-1.822, 7.224, -16.42], [-4.792, 10.689, -16.489], [-7.741, 14.184, -16.388], [1.934, 4.647, -16.187], [-4.291, 5.232, -15.978], [-0.089, 2.431, -15.804], [-8.48, 10.34, -15.52], [-5.699, 7.473, -15.359], [-10.699, 13.094, -15.332], [-2.046, 4.117, -15.098], [-2.945, 9.219, -15.078], [-6.242, 12.428, -15.083], [0.089, 6.318, -14.668], [-6.114, 9.787, -14.166], [-10.828, 10.861, -13.931], [0.624, 3.902, -13.459], [-0.858, 8.607, -13.436], [3.633, 4.204, -13.415], [-4.206, 12.428, -13.286], [-8.255, 12.389, -13.278], [-4.089, 8.38, -12.89], [-0.016, 6.282, -12.174], [-8.277, 14.581, -11.935], [0.029, 2.023, -11.858], [-8.331, 10.356, -11.707], [-4.244, 6.171, -11.715], [-4.197, 10.525, -11.568], [2.021, 6.334, -10.529], [-2.002, 6.172, -10.48], [-10.4, 14.584, -10.388], [-6.282, 14.616, -10.307], [-6.313, 10.46, -10.17], [-6.25, 6.277, -10.156], [2.074, 4.226, -8.994], [-2.07, 4.149, -8.922], [-2.059, 8.24, -8.889], [-10.442, 12.542, -8.854], [-6.295, 12.572, -8.766], [-6.247, 8.363, -8.726], [-4.194, 12.53, -7.32], [-8.391, 12.554, -7.335], [0.028, 8.317, -7.411], [-4.114, 8.31, -7.347], [4.126, 4.215, -7.435], [0.024, 4.16, -7.441], [-8.353, 10.456, -5.879], [-8.362, 14.664, -5.91], [-4.167, 6.214, -5.903], [-4.165, 10.414, -5.893], [-0.001, 2.1, -5.922], [0.008, 6.234, -5.926], [-6.262, 6.262, -4.428], [-6.262, 10.436, -4.428], [2.087, 6.262, -4.428], [-2.087, 6.262, -4.428], [-6.262, 14.611, -4.428], [-10.436, 14.611, -4.428], [-6.262, 8.349, -2.952], [-6.262, 12.524, -2.952], [-2.087, 4.174, -2.952], [-2.087, 8.349, -2.952], [-10.436, 12.524, -2.952], [2.087, 4.174, -2.952], [0.0, 8.349, -1.476], [-4.174, 8.349, -1.476], [4.174, 4.174, -1.476], [0.0, 4.174, -1.476], [-4.174, 12.524, -1.476], [-8.349, 12.524, -1.476], [-4.174, 6.262, 0.0], [-4.174, 10.436, 0.0], [0.0, 2.087, 0.0], [0.0, 6.262, 0.0], [-8.349, 10.436, 0.0], [-8.349, 14.611, 0.0], [2.087, 6.262, 1.476], [-2.087, 6.262, 1.476], [-6.262, 14.611, 1.476], [-10.436, 14.611, 1.476], [-2.087, 10.436, 1.476], [-6.262, 10.436, 1.476], [-2.087, 4.174, 2.952], [-2.087, 8.349, 2.952], [-10.436, 12.524, 2.952], [2.087, 4.174, 2.952], [-6.262, 8.349, 2.952], [-6.262, 12.524, 2.952], [4.174, 4.174, 4.428], [0.0, 4.174, 4.428], [-4.174, 12.524, 4.428], [-8.349, 12.524, 4.428], [0.0, 8.349, 4.428], [-4.174, 8.349, 4.428], [0.016, 2.09, 5.841], [-0.08, 6.27, 5.93], [-8.349, 10.445, 5.905], [-8.302, 14.599, 5.879], [-4.202, 6.26, 5.93], [-4.121, 10.424, 5.97], [-6.239, 14.6, 7.403], [-10.418, 14.557, 7.276], [-2.029, 10.348, 7.532], [-6.269, 10.438, 7.382], [2.098, 6.284, 7.25], [-2.179, 6.353, 7.479], [2.191, 4.154, 8.656], [-2.129, 4.145, 8.772], [-10.532, 12.547, 8.824], [-6.339, 8.353, 8.858], [-6.252, 12.545, 8.952], [-2.075, 8.31, 9.191], [0.075, 4.427, 9.961], [-8.425, 12.727, 10.277], [-4.527, 8.988, 10.503], [-8.46, 16.539, 10.384], [0.229, 7.587, 10.455], [-4.107, 11.944, 10.482], [-5.842, 14.147, 10.953], [-2.174, 8.359, 11.695], [-4.388, 6.297, 12.096], [-8.417, 14.589, 12.21], [0.941, 5.493, 12.18], [-1.021, 3.16, 12.361], [-7.802, 10.114, 12.393], [-10.235, 12.222, 12.584], [-0.163, 0.749, 12.948], [-6.036, 8.185, 12.885], [-3.435, 4.059, 13.068], [1.981, 3.194, 13.355], [-3.821, 10.169, 13.306], [-1.296, 6.358, 13.344], [-6.67, 13.03, 13.438], [-3.451, 7.516, 14.393], [-1.387, 9.461, 14.49], [-6.326, 10.584, 14.56], [-4.234, 12.614, 14.625], [-9.445, 13.588, 14.714], [-0.106, 4.285, 14.692], [1.993, 6.235, 14.695], [-7.419, 15.545, 14.795], [-5.909, 7.85, 15.66], [-8.993, 10.981, 15.696], [0.34, 1.483, 15.687], [-2.879, 4.694, 15.678], [-3.958, 9.833, 16.086], [-7.031, 12.946, 16.173], [2.338, 3.503, 16.125], [-0.89, 6.758, 16.028], [-4.714, 12.131, 17.269], [-7.905, 15.229, 17.411], [1.347, 5.783, 17.244], [-1.614, 9.072, 17.209], [-6.797, 10.054, 17.274], [-10.019, 13.148, 17.365], [-0.731, 3.675, 17.273], [-3.677, 6.959, 17.176], [-6.542, 7.209, 18.374], [-9.688, 10.267, 18.394], [-0.46, 0.888, 18.383], [-3.511, 4.008, 18.361], [-4.596, 9.143, 18.77], [-7.77, 12.221, 18.809], [1.522, 2.827, 18.778], [-1.551, 5.988, 18.734], [-5.21, 11.675, 19.89], [-8.514, 14.683, 19.955], [0.977, 5.391, 19.883], [-2.052, 8.59, 19.851], [-7.287, 9.584, 20.017], [-10.584, 12.597, 20.03], [-1.111, 3.309, 20.006], [-4.133, 6.499, 19.95], [-6.723, 7.019, 21.079], [-9.891, 10.1, 21.097], [-0.566, 0.737, 21.09], [-3.648, 3.919, 21.074], [-4.512, 9.24, 21.486], [-7.668, 12.31, 21.517], [1.638, 2.96, 21.498], [-1.431, 6.134, 21.461], [-4.766, 12.07, 22.642], [-7.933, 15.236, 22.618], [1.414, 5.878, 22.618], [-1.678, 8.98, 22.644], [-6.853, 9.982, 22.655], [-10.021, 13.152, 22.608], [-0.68, 3.795, 22.622], [-3.76, 6.896, 22.616], [-6.086, 7.64, 23.788], [-9.188, 10.82, 23.738], [0.156, 1.459, 23.725], [-3.014, 4.563, 23.778], [-3.874, 9.868, 24.204], [-6.97, 13.036, 24.158], [2.372, 3.675, 24.137], [-0.792, 6.773, 24.172], [-6.401, 10.479, 25.275], [-9.5, 13.686, 25.204], [-0.203, 4.228, 25.238], [-3.38, 7.277, 25.284], [-4.327, 12.578, 25.372], [-7.404, 15.769, 25.304], [1.892, 6.304, 25.354], [-1.292, 9.359, 25.449], [-5.961, 7.8, 26.495], [-9.043, 10.989, 26.441], [0.29, 1.59, 26.427], [-2.886, 4.651, 26.488], [-3.967, 9.723, 26.932], [-7.103, 12.94, 26.868], [2.218, 3.556, 26.851], [-0.969, 6.633, 26.885], [-4.761, 12.1, 27.992], [-7.933, 15.333, 27.898], [1.378, 5.852, 27.968], [-1.655, 8.94, 28.138], [-6.811, 10.068, 28.009], [-9.976, 13.26, 27.907], [-0.658, 3.769, 27.964], [-3.775, 6.826, 28.055], [-6.623, 7.128, 29.165], [-9.828, 10.253, 29.005], [-0.451, 0.956, 29.073], [-3.451, 3.987, 29.207], [-4.65, 8.994, 29.588], [-7.903, 12.211, 29.592], [1.57, 2.879, 29.596], [-1.52, 5.956, 29.617]]}, "structure_relaxed_in_r2scan": {"lattice_angstrom": [[4.174, 4.174, 0.0], [-12.523, 12.523, 0.0], [-1.113, 3.402, 48.252]], "species": ["Pd", "Pd", "Pd", "Pd", "Pd", "Pd", "Pd", "Pd", "In", "In", "In", "In", "Pd", "Pd", "In", "In", "In", "In", "Pd", "Pd", "Pd", "Pd", "Pd", "In", "In", "In", "In", "In", "In", "P", "P", "P", "P", "P", "P", "In", "In", "In", "In", "In", "In", "P", "P", "P", "P", "P", "P", "In", "In", "In", "In", "In", "In", "P", "P", "P", "P", "P", "P", "In", "In", "In", "In", "In", "In", "P", "P", "P", "P", "P", "P", "In", "In", "In", "In", "In", "In", "P", "P", "P", "P", "P", "P", "In", "In", "In", "In", "In", "In", "P", "P", "P", "P", "P", "P", "In", "In", "In", "In", "In", "In", "P", "P", "P", "P", "P", "P", "In", "In", "In", "In", "In", "In", "P", "P", "P", "P", "P", "P", "In", "In", "In", "In", "In", "In", "Pd", "Pd", "In", "Pd", "Pd", "In", "In", "In", "Pd", "Pd", "Pd", "In", "In", "In", "In", "Pd", "Pd", "Pd", "Pd", "Pd", "Pd", "Pd", "Pd", "In", "In", "In", "In", "Pd", "Pd", "Pd", "Pd", "In", "In", "In", "In", "Pd", "Pd", "Pd", "Pd", "Pd", "Pd", "Pd", "Pd", "In", "In", "In", "In", "Pd", "Pd", "Pd", "Pd", "Pd", "Pd", "Pd", "Pd", "In", "In", "In", "In", "Pd", "Pd", "Pd", "Pd", "Pd", "Pd", "Pd", "Pd", "In", "In", "In", "In", "Pd", "Pd", "Pd", "Pd", "In", "In", "In", "In", "Pd", "Pd", "Pd", "Pd", "Pd", "Pd", "Pd", "Pd", "In", "In", "In", "In", "Pd", "Pd", "Pd", "Pd", "In", "In", "In", "In", "Pd", "Pd", "Pd", "Pd", "Pd", "Pd", "Pd", "Pd", "In", "In", "In", "In"], "cartesian_positions_angstrom": [[-5.272, 13.418, -17.769], [-7.272, 11.409, -17.772], [-2.272, 10.311, -17.665], [-4.213, 8.153, -17.686], [-10.166, 14.63, -17.575], [-12.359, 12.565, -17.508], [-0.73, 5.03, -17.44], [1.111, 7.128, -17.433], [-1.974, 7.184, -16.372], [-4.78, 10.729, -16.566], [-7.712, 14.204, -16.462], [1.958, 4.732, -16.261], [-4.334, 5.143, -16.05], [0.054, 2.669, -15.939], [-8.432, 10.338, -15.57], [-5.639, 7.444, -15.423], [-10.771, 13.195, -15.35], [-2.057, 4.087, -15.139], [-2.969, 9.282, -15.088], [-6.26, 12.426, -15.115], [0.056, 6.247, -14.744], [-6.076, 9.751, -14.289], [-10.736, 10.902, -14.082], [0.713, 3.898, -13.461], [-0.831, 8.574, -13.468], [3.708, 4.106, -13.276], [-4.159, 12.425, -13.311], [-8.283, 12.433, -13.283], [-4.128, 8.401, -12.896], [-0.015, 6.269, -12.182], [-8.312, 14.536, -11.8], [0.042, 2.035, -11.845], [-8.351, 10.368, -11.724], [-4.241, 6.175, -11.742], [-4.189, 10.537, -11.552], [2.017, 6.338, -10.538], [-2.0, 6.16, -10.499], [-10.434, 14.571, -10.319], [-6.261, 14.605, -10.27], [-6.328, 10.469, -10.183], [-6.237, 6.27, -10.158], [2.061, 4.237, -8.975], [-2.078, 4.151, -8.921], [-2.059, 8.233, -8.898], [-10.453, 12.525, -8.811], [-6.292, 12.558, -8.745], [-6.243, 8.366, -8.74], [-4.181, 12.517, -7.321], [-8.388, 12.551, -7.318], [0.02, 8.319, -7.415], [-4.112, 8.309, -7.359], [4.11, 4.215, -7.419], [0.012, 4.166, -7.438], [-8.352, 10.445, -5.877], [-8.364, 14.663, -5.899], [-4.17, 6.218, -5.903], [-4.164, 10.407, -5.89], [-0.003, 2.106, -5.915], [0.005, 6.241, -5.922], [-6.262, 6.262, -4.428], [-6.262, 10.436, -4.428], [2.087, 6.262, -4.428], [-2.087, 6.262, -4.428], [-6.262, 14.611, -4.428], [-10.436, 14.611, -4.428], [-6.262, 8.349, -2.952], [-6.262, 12.524, -2.952], [-2.087, 4.174, -2.952], [-2.087, 8.349, -2.952], [-10.436, 12.524, -2.952], [2.087, 4.174, -2.952], [0.0, 8.349, -1.476], [-4.174, 8.349, -1.476], [4.174, 4.174, -1.476], [0.0, 4.174, -1.476], [-4.174, 12.524, -1.476], [-8.349, 12.524, -1.476], [-4.174, 6.262, 0.0], [-4.174, 10.436, 0.0], [0.0, 2.087, 0.0], [0.0, 6.262, 0.0], [-8.349, 10.436, 0.0], [-8.349, 14.611, 0.0], [2.087, 6.262, 1.476], [-2.087, 6.262, 1.476], [-6.262, 14.611, 1.476], [-10.436, 14.611, 1.476], [-2.087, 10.436, 1.476], [-6.262, 10.436, 1.476], [-2.087, 4.174, 2.952], [-2.087, 8.349, 2.952], [-10.436, 12.524, 2.952], [2.087, 4.174, 2.952], [-6.262, 8.349, 2.952], [-6.262, 12.524, 2.952], [4.174, 4.174, 4.428], [0.0, 4.174, 4.428], [-4.174, 12.524, 4.428], [-8.349, 12.524, 4.428], [0.0, 8.349, 4.428], [-4.174, 8.349, 4.428], [0.011, 2.09, 5.846], [-0.089, 6.27, 5.926], [-8.362, 10.445, 5.898], [-8.314, 14.601, 5.875], [-4.198, 6.263, 5.912], [-4.119, 10.426, 5.955], [-6.255, 14.618, 7.397], [-10.423, 14.562, 7.284], [-2.02, 10.352, 7.516], [-6.27, 10.426, 7.349], [2.086, 6.283, 7.252], [-2.189, 6.355, 7.48], [2.176, 4.157, 8.672], [-2.158, 4.148, 8.77], [-10.529, 12.558, 8.846], [-6.307, 8.358, 8.847], [-6.261, 12.529, 8.887], [-2.087, 8.329, 9.17], [0.042, 4.424, 9.966], [-8.396, 12.678, 10.284], [-4.468, 9.021, 10.47], [-8.465, 16.59, 10.415], [0.204, 7.605, 10.465], [-4.131, 11.994, 10.402], [-5.838, 14.155, 11.029], [-2.159, 8.366, 11.75], [-4.319, 6.28, 12.11], [-8.42, 14.566, 12.222], [0.998, 5.47, 12.177], [-0.98, 3.174, 12.395], [-7.744, 10.074, 12.384], [-10.244, 12.205, 12.618], [-0.143, 0.753, 12.994], [-5.917, 8.205, 12.928], [-3.445, 4.007, 13.111], [2.028, 3.215, 13.459], [-3.766, 10.224, 13.317], [-1.298, 6.277, 13.303], [-6.669, 13.064, 13.529], [-3.377, 7.601, 14.369], [-1.33, 9.548, 14.544], [-6.293, 10.615, 14.563], [-4.175, 12.652, 14.639], [-9.442, 13.556, 14.755], [-0.084, 4.295, 14.764], [2.048, 6.205, 14.719], [-7.415, 15.546, 14.903], [-5.849, 7.91, 15.688], [-8.958, 10.995, 15.739], [0.373, 1.489, 15.735], [-2.843, 4.692, 15.687], [-3.882, 9.874, 16.105], [-7.044, 13.0, 16.257], [2.408, 3.454, 16.207], [-0.885, 6.866, 15.936], [-4.721, 12.132, 17.256], [-7.859, 15.276, 17.581], [1.218, 5.693, 17.191], [-1.563, 9.103, 17.26], [-6.759, 10.068, 17.298], [-9.994, 13.149, 17.451], [-0.818, 3.618, 17.314], [-3.634, 6.98, 17.134], [-6.563, 7.22, 18.378], [-9.625, 10.239, 18.427], [-0.607, 0.916, 18.402], [-3.532, 3.912, 18.393], [-4.589, 9.114, 18.782], [-7.747, 12.185, 18.866], [1.423, 2.793, 18.808], [-1.597, 5.953, 18.726], [-5.158, 11.666, 19.878], [-8.739, 14.502, 20.006], [0.931, 5.41, 19.87], [-2.083, 8.527, 19.866], [-7.228, 9.583, 20.08], [-10.81, 12.416, 20.028], [-1.148, 3.326, 20.085], [-4.172, 6.452, 19.924], [-6.732, 6.984, 21.087], [-9.832, 10.056, 21.122], [-0.661, 0.741, 21.109], [-3.699, 3.88, 21.103], [-4.549, 9.237, 21.5], [-7.536, 12.242, 21.573], [1.505, 3.046, 21.527], [-1.467, 6.039, 21.471], [-4.753, 12.007, 22.682], [-7.829, 15.312, 22.537], [1.314, 5.838, 22.66], [-1.71, 8.949, 22.65], [-6.889, 9.896, 22.754], [-9.903, 13.257, 22.438], [-0.801, 3.707, 22.748], [-3.759, 6.909, 22.577], [-6.058, 7.565, 23.815], [-9.176, 10.967, 23.726], [0.301, 1.421, 23.695], [-3.096, 4.606, 23.808], [-3.871, 9.856, 24.231], [-6.908, 13.124, 24.15], [2.448, 3.706, 24.114], [-0.817, 6.773, 24.189], [-6.326, 10.603, 25.28], [-9.498, 13.686, 25.112], [-0.105, 4.299, 25.255], [-3.405, 7.269, 25.28], [-4.255, 12.695, 25.375], [-7.402, 15.766, 25.298], [2.012, 6.374, 25.348], [-1.312, 9.346, 25.472], [-5.963, 7.804, 26.527], [-9.012, 11.061, 26.435], [0.364, 1.622, 26.402], [-2.89, 4.657, 26.506], [-3.986, 9.736, 26.953], [-7.086, 13.016, 26.845], [2.283, 3.586, 26.807], [-0.985, 6.625, 26.891], [-4.761, 12.118, 27.965], [-7.895, 15.391, 27.898], [1.359, 5.824, 27.923], [-1.694, 8.91, 28.128], [-6.836, 10.058, 27.977], [-9.904, 13.34, 27.9], [-0.684, 3.74, 27.954], [-3.835, 6.801, 28.08], [-6.701, 7.033, 29.253], [-9.826, 10.258, 28.988], [-0.454, 0.983, 29.047], [-3.501, 3.931, 29.194], [-4.718, 8.982, 29.594], [-7.883, 12.203, 29.575], [1.588, 2.881, 29.589], [-1.558, 5.946, 29.594]]}}], "notes_on_the_results": {"notes": ["the search could add or remove atoms at the chemical potentials given, as if from a reservoir, and the interface energy includes what that gained; had the two crystals been their only source, with pure elements left over, the same cells would give 1.03 J/m², or less if those elements reacted in turn"]}, "run_times": ["structure search with the learned potential PET-MAD, 2 runs (195 to 236 atoms): 1,197 to 1,219 s each on 16 vCPUs (AMD EPYC).", "r²SCAN relaxation in our DFT code, 2 runs (195 to 236 atoms): 190 to 787 s each on 60 vCPUs (AMD EPYC).", "r²SCAN single point in our DFT code (195 atoms): 456 s on 60 vCPUs (AMD EPYC).", "r²SCAN single point in our DFT code (236 atoms): 465 s on 60 vCPUs (Intel Xeon)."]}